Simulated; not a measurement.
{"formula": "CsNaHfF6", "space_group": "P-31c", "property": "relaxed structure and formation energy", "method": {"name": "r²SCAN", "program": "dft", "known_error": "On oxides and halides in our tests, it missed measured formation enthalpies by 0.07 eV per atom and volumes by 1% on average. Its competing phases and elements may have used any of our builds. Put on one zero, their energies agreed within 0.13 meV per atom in nine of ten, but about one magnetic run in fifty ended in another state."}, "notes": ["A learned potential took the relaxation's first steps, and DFT finished it. No distortion of lower symmetry was looked for, except any that an order of spins or orbitals brings, so the crystal may be unstable against one.", "The values with spin–orbit coupling rest on a further run, with no atom moved. All the others leave it out.", "The hull is built from a list of measured and predicted phases of these elements, in the same method. Most of those were relaxed by a learned potential and then loosely by DFT, which in a few left the potential's cell as it was.", "In our tests the cohesive energies of 22 transition metals missed by 0.4 eV per atom on average, and a compound carries its elements' errors in proportion.", "The formation energy is relative to bcc Cs, bcc Na, hcp Hf and F₂ molecules.", "Our list of phases has no other structure of this formula, so none was compared.", "The gap of a halide in r²SCAN is typically 25 to 35% too narrow, by our tests."], "structure": {"cell": {"a": 5.867, "c": 12.526}, "sites": [["Cs", "2b", 0, 0, 0], ["Na", "2c", "1/3", "2/3", 0.25], ["Hf", "2d", "2/3", "1/3", 0.25], ["F", "12i", 0.0364, 0.4049, 0.6588]], "relaxed_in": "r²SCAN", "before_relaxation": {"source": "a calculated one from the Alexandria database", "space_group": "P-31c", "cell": {"a": 5.985, "c": 12.293}, "sites": [["Cs", "2b", 0, 0, 0], ["Na", "2c", "1/3", "2/3", 0.25], ["Hf", "2d", "2/3", "1/3", 0.25], ["F", "12i", 0.0408, 0.4082, 0.657]]}}, "values": {"formation_energy_eV_per_atom": -3.662, "energy_above_hull_meV_per_atom": 29, "cohesive_energy_eV_per_atom": 5.15, "band_gap_eV": 7.76, "gap_is_direct": true, "least_direct_gap_eV": 7.76, "density_g_per_cm3": 3.99, "volume_Å3_per_atom": 20.75, "magnetic_order": "none", "formation_energy_with_spin_orbit_eV_per_atom": -3.66, "band_gap_with_spin_orbit_eV": 7.74, "least_direct_gap_with_spin_orbit_eV": 7.74, "dimensions_of_bonding": 3, "is_polar": false, "nearest_neighbours_Å": {"Hf–F": 2.01, "Na–F": 2.3, "Cs–F": 3.02}, "neighbours": {"Cs": "6 F at 3.02 Å [CsF₆ octahedron, angles 81 to 99°]", "Na": "6 F at 2.30 Å", "Hf": "6 F at 2.01 Å [HfF₆ octahedron, angles 82 to 97°]", "F": "1 Hf at 2.01 Å, 1 Na at 2.30 Å and 1 Cs at 3.02 Å"}, "shortest_distances_of_other_pairs_Å": {"Na–Hf": 3.39}, "lowest_mixture_of_other_formulas": [{"formula": "Na5Hf2F13", "space_group": "C2/m", "share_of_atoms": 0.444, "formation_energy_eV_per_atom": -3.606, "structure_is_from": "the Materials Project"}, {"formula": "Cs2HfF6", "space_group": "P-3m1", "share_of_atoms": 0.4, "formation_energy_eV_per_atom": -3.718, "structure_is_from": "the Materials Project"}, {"formula": "CsHfF5", "space_group": "Cmce", "share_of_atoms": 0.156, "formation_energy_eV_per_atom": -3.868, "structure_is_by_analogy": true}], "energy_above_that_mixture_meV_per_atom": 29}, "notes_on_the_results": {"notes": ["Through its 6 F, Na shares edges with 3 Hf. Through its 6 F, Hf shares edges with 3 Na. That count leaves out Cs.", "No moments survive from a start with parallel spins.", "The band gap is direct, at Γ."]}, "run_times": {"relaxation_and_ground_state": ["The learned potential PET-MAD, first guess at the structure, which DFT may not use (18 atoms): 13 s on 4 vCPUs (AMD EPYC).", "r²SCAN single point, 3 runs (18 atoms): from 18 s (32 k-points) to 34 s (147 k-points) on 4 vCPUs (Intel Xeon), summing to 72 s.", "r²SCAN relaxation (18 atoms, 32 k-points, 5 steps): 20 s on 4 vCPUs (Intel Xeon).", "r²SCAN single point with band energies (18 atoms, 32 k-points, bands at 38 k-points): 7 s on 16 vCPUs (Intel Xeon).", "r²SCAN single point with band energies (18 atoms, 32 k-points, bands at 3 k-points): 18 s on 4 vCPUs (Intel Xeon).", "r²SCAN+SOC single point with band energies (18 atoms, 32 k-points, bands at 7 k-points): 22 s on 16 vCPUs (Intel Xeon).", "Together these used 16 vCPU-minutes."]}}